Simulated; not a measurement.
{"formula": "C10H6Cu3N16O4", "space_group": "P2_1/c", "property": "relaxed structure and formation energy", "method": {"name": "r²SCAN+rVV10", "program": "dft", "known_error": "On molecular and organic crystals with hydrogen in our tests, none with a Hubbard U, it put 14 formation energies 0.1 eV per atom below their measured enthalpies, and made volumes 5% too small, on average. Its competing phases and elements may have used any of our builds. Put on one zero, their energies agreed within 0.13 meV per atom in nine of ten, but about one magnetic run in fifty ended in another state."}, "notes": ["The hull is built from a list of measured and predicted phases of these elements, in the same method. Most of those were relaxed by a learned potential and then loosely by DFT, which in a few left the potential's cell as it was.", "In our tests the cohesive energies of 22 transition metals missed by 0.4 eV per atom on average, and a compound carries its elements' errors in proportion.", "An organic compound can lie far above the hull and still keep, since its bonds change only over high barriers.", "The groups are judged by their atoms' distances, and leave out bonds to metals.", "A label such as Cu1 counts that element's sites, in the structure's order.", "The formation energy is relative to fcc Cu, graphite, O₂ molecules, N₂ molecules and H₂ molecules.", "Our list of phases has no other structure of this formula, so none was compared.", "r²SCAN makes azides too stable beside N₂. In our tests without dispersion, 11 metal azides all came out below their measured formation enthalpies (Gray and Waddington, 1956, Proc. R. Soc. Lond. A 235, 106), by 0.5 to 1.1 eV for each N₃ group. So an azide can seem stable though the real one would release energy by giving off N₂.", "r²SCAN binds monovalent Cu in oxides too weakly against divalent Cu and the metal, by about 0.1 eV for each Cu atom in our test against measurement. So it makes Cu₂O unstable against CuO and Cu, though the real one is stable.", "Its gap is called direct or indirect in the zone of the magnetic cell, which is twice as large as the crystal's primitive cell and folds its bands.", "Without a U, the gap in r²SCAN+rVV10 of a compound with moments on an open d shell can be several times too narrow.", "r²SCAN+rVV10 can choose the wrong magnetic order, or give one to a crystal that really has none."], "values": {"formation_energy_eV_per_atom": 0.025, "energy_above_hull_meV_per_atom": 362, "cohesive_energy_eV_per_atom": 4.89, "band_gap_eV": 1.01, "gap_is_direct": false, "least_direct_gap_eV": 1.03, "density_g_per_cm3": 2.38, "volume_Å3_per_atom": 10.83, "magnetic_order": "antiferromagnetic", "kind_of_order_is_decided_in_this_method": true, "net_moment_μB_per_formula_unit": 0.0, "covalent_groups_of_non_metals_per_formula_unit": {"C5H3N2O2": 2, "N3": 4}, "dimensions_of_bonding": 1, "is_polar": false, "nearest_neighbours_Å": {"C–H": 1.08, "N–N": 1.15, "C–O": 1.24, "C–N": 1.33, "Cu–N": 1.94}, "neighbours": {"Cu1": "4 N (2 at 1.96 and 2 at 2.09 Å) and 2 O at 2.29 Å [CuN₄O₂ octahedron, uneven bonds, angles 81 to 99°; 2 more N at 2.82 Å]", "Cu2": "4 N (3 at 1.94 to 2.00 and 1 at 2.58 Å) and 1 O at 1.99 Å [2 more N at 2.73 to 2.77 Å]", "C1 and C2": "1 H at 1.08 Å, 1 N at 1.34 Å and 1 C at 1.38 to 1.39 Å (N–C–C 120 to 121°)", "C3": "1 H at 1.08 Å and 2 C at 1.38 and 1.39 Å (C–C–C 118°)", "C4": "2 N at 1.33 Å (124° apart) and 1 C at 1.51 Å", "C5": "2 O at 1.24 and 1.27 Å (126° apart) and 1 C at 1.51 Å", "O1": "1 C at 1.24 Å and 1 Cu at 2.29 Å (C–O–Cu 107°)", "O2": "1 C at 1.27 Å and 1 Cu at 1.99 Å (C–O–Cu 115°)", "N1": "1 N at 1.21 Å and 2 Cu at 1.97 and 2.09 Å", "N2 and N6": "2 N at 1.15 to 1.21 Å (176 to 178° apart)", "N3": "1 N at 1.20 Å and 2 Cu at 1.94 and 2.58 Å", "N4 and N8": "1 N at 1.15 Å", "N5 and N7": "2 C at 1.33 to 1.34 Å (118° apart) and 1 Cu at 1.96 to 2.00 Å", "H1, H2 and H3": "1 C at 1.08 Å"}, "shortest_distances_of_other_pairs_Å": {"Cu–C": 2.78, "Cu–Cu": 3.22}, "lowest_mixture_of_other_formulas": [{"formula": "N2", "space_group": "P4_2/mnm", "share_of_atoms": 0.359, "formation_energy_eV_per_atom": -0.047, "structure_is_from": "the Materials Project"}, {"formula": "NH4HCO3", "space_group": "Pccn", "share_of_atoms": 0.256, "formation_energy_eV_per_atom": -0.965, "structure_is_from": "the Materials Project"}, {"formula": "C", "share_of_atoms": 0.205}, {"formula": "C3H3O3N3", "space_group": "C2/c", "share_of_atoms": 0.103, "formation_energy_eV_per_atom": -0.711, "structure_is_from": "the Materials Project"}, {"formula": "Cu", "share_of_atoms": 0.077}], "energy_above_that_mixture_meV_per_atom": 362}, "structure": {"cell": {"a": 7.354, "b": 14.802, "c": 9.167, "beta": 122.14}, "sites": [["Cu", "2a", 0, 0, 0], ["Cu", "4e", 0.1386, 0.0164, 0.705], ["C", "4e", 0.2348, 0.6698, 0.6655], ["C", "4e", 0.3855, 0.1772, 0.6911], ["C", "4e", 0.4217, 0.7198, 0.7583], ["C", "4e", 0.4318, 0.5474, 0.6765], ["C", "4e", 0.4404, 0.0467, 0.1178], ["O", "4e", 0.2724, 0.0911, 0.0346], ["O", "4e", 0.3747, 0.5705, 0.3481], ["N", "4e", 0.0499, 0.0451, 0.2348], ["N", "4e", 0.066, 0.1261, 0.254], ["N", "4e", 0.0787, 0.596, 0.968], ["N", "4e", 0.0856, 0.2028, 0.2724], ["N", "4e", 0.2421, 0.5833, 0.6263], ["N", "4e", 0.2606, 0.5958, 1.0011], ["N", "4e", 0.3824, 0.091, 0.7336], ["N", "4e", 0.4382, 0.5975, 0.0423], ["H", "4e", 0.0781, 0.6972, 0.6251], ["H", "4e", 0.2318, 0.2108, 0.6173], ["H", "4e", 0.4172, 0.7109, 0.2935]], "relaxed_in": "r²SCAN+rVV10", "before_relaxation": {"source": "a measured one from the Crystallography Open Database", "space_group": "P2_1/c", "cell": {"a": 7.474, "b": 14.997, "c": 9.479, "beta": 122.31}, "sites": [["Cu", "2a", 0, 0, 0], ["Cu", "4e", 0.1402, 0.0132, 0.7063], ["C", "4e", 0.2414, 0.6682, 0.6722], ["C", "4e", 0.3839, 0.1746, 0.6906], ["C", "4e", 0.4286, 0.7167, 0.7647], ["C", "4e", 0.432, 0.5481, 0.676], ["C", "4e", 0.4407, 0.0464, 0.1173], ["O", "4e", 0.2728, 0.0882, 0.0359], ["O", "4e", 0.3785, 0.5703, 0.3472], ["N", "4e", 0.0388, 0.0444, 0.2223], ["N", "4e", 0.0623, 0.1253, 0.2455], ["N", "4e", 0.0759, 0.5895, 0.9673], ["N", "4e", 0.0866, 0.2001, 0.2695], ["N", "4e", 0.2462, 0.5827, 0.6309], ["N", "4e", 0.2546, 0.5933, 0.9977], ["N", "4e", 0.3819, 0.0896, 0.7352], ["N", "4e", 0.4281, 0.5987, 0.0367], ["H", "4e", 0.1125, 0.6951, 0.6388], ["H", "4e", 0.2569, 0.2055, 0.6287], ["H", "4e", 0.4272, 0.7245, 0.2953]]}}, "measured": ["Measured at an unlisted temperature: a = 7.474 Å, b = 14.997 Å, c = 9.479 Å and β = 122.31° (Zhao and Liu, Acta Crystallographica E, 2010; COD 2227148). The relaxed volume is 5.9% smaller. In the measured cell, the relaxed fractional coordinates put every atom but H within 0.11 Å of its measured place, and every H within 0.22 Å. A measured place of H is often rough, above all where it was found with X-rays, which hardly see H and put it too near the atom that it is bonded to."], "notes_on_the_results": {"notes": ["DFT reaches this structure both by itself and after a learned potential has taken the relaxation's first steps. No distortion of lower symmetry was looked for, except any that an order of spins or orbitals brings, so the crystal may be unstable against one.", "Its volume ends 6% smaller than in the measured structure from which it began. The calculation leaves out thermal and zero-point expansion.", "Through its 2 O and 4 N, Cu1 shares corners with 2 Cu (Cu–N–Cu 112°). Through its 1 O and 4 N, Cu2 shares an edge with 1 Cu, and a corner with 1 Cu (Cu–N–Cu 112°). That count leaves out C.", "The strongest bonds, judged by their lengths, form chains, and the shortest contact between those is O–H at 2.20 Å. Between atoms other than H it is Cu–N at 2.58 Å."]}, "run_times": {"relaxation_and_ground_state": ["The learned potential PET-MAD, first guess at the structure, which DFT may not use (78 atoms): 34 s on 4 vCPUs (AMD EPYC).", "r²SCAN+rVV10 single point, 25 runs: from 17 s (78 atoms, 20 k-points, light settings) to 74 s (78 atoms, 64 k-points, spin-polarised) on 16 vCPUs (AMD EPYC), summing to 16 min.", "r²SCAN+rVV10 relaxation, 6 runs (spin-polarised): from 48 s (78 atoms, 12 k-points, 8 steps) to 4.5 min (156 atoms, 24 k-points, 7 steps) on 16 vCPUs (AMD EPYC), summing to 12 min.", "r²SCAN+rVV10 single point with band energies, 2 runs (156 atoms, 24 k-points, spin-polarised): 3.1 min (bands at 27 k-points) and 3.1 min (bands at 39 k-points) on 16 vCPUs (AMD EPYC).", "Together these used 9.1 vCPU-hours."]}}